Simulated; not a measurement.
{"formula": "C14H20CoCuN4O12", "space_group": "P-1", "property": "effective masses", "method": {"name": "r²SCAN+rVV10 without spin–orbit coupling or phonons, as the bare bands' conductivity masses, averaged over each edge's carriers at 300 K", "program": "The DFT code and BoltzTraP2 26.3.1", "known_error": "We have no test on magnets or on bands as narrow as its electrons' and holes', whose masses depend strongly on the functional, and whose real carriers often hop as small polarons."}, "notes": ["A carrier's mass is the harmonic mean over directions.", "The distance to the next band is the least at one k-point, among the states within 0.1 eV of the edge.", "A density-of-states mass is that of one band with both spins which would hold as many carriers.", "The moments are held in their order, which a real crystal may have lost at 300 K. Another order, even of nearly the same energy, can halve or double a heavy mass.", "Values are capped at 50 mₑ. A heavier mass is only rough, and the interpolation's noise can make it far too light.", "Coordinates of k are in the reciprocal axes of the conventional cell.", "The remaining notes are on the crystal's structure and ground state.", "r²SCAN binds monovalent Cu in oxides too weakly against divalent Cu and the metal, by about 0.1 eV for each Cu atom in our test against measurement. So it makes Cu₂O unstable against CuO and Cu, though the real one is stable.", "Without a U, the gap in r²SCAN+rVV10 of a compound with moments on an open d shell can be several times too narrow.", "r²SCAN+rVV10 can choose the wrong magnetic order, or give one to a crystal that really has none."], "caution": "Some of these results are doubtful; see the notes after them.", "values": {"electron_mass_mₑ": 5.9, "electron_masses_by_direction_mₑ": {"at 4° from b": 2.9, "at 22° from a": 8.3, "at 8° from the normal to the ab plane": 25}, "electron_density_of_states_mass_mₑ": 4.8, "effective_density_of_conduction_states_at_300_K_per_cm3": 2.6e+20, "conduction_bottom_at": "near k = (−0.29, 0.02, 0.38)", "distance_to_the_next_conduction_band_of_its_spin_eV": 0.07, "distance_to_the_conduction_bottom_of_the_other_spin_eV": 0.08, "hole_mass_mₑ": 21, "hole_masses_by_direction_mₑ": {"along [110]": 7.9, "at 12° from [1−10]": "over 50", "at 3° from the normal to the ab plane": "over 50"}, "hole_density_of_states_mass_mₑ": 11, "effective_density_of_valence_states_at_300_K_per_cm3": 9.6e+20, "valence_top_at": "zone-boundary point k = (0, 0.5, −0.5)", "distance_to_the_next_valence_band_of_its_spin_eV": 0.0, "distance_to_the_valence_top_of_the_other_spin_eV": 0.47}, "structure": {"cell": {"a": 7.031, "b": 8.321, "c": 9.216, "alpha": 103.3, "beta": 105.87, "gamma": 108.16}, "sites": [["N", "2i", -0.0047, 0.7502, 0.9536], ["N", "2i", 0.3152, 0.1204, 0.0411], ["H", "2i", -0.0042, 0.707, 0.8408], ["H", "2i", 0.1288, 0.7518, 0.0337], ["H", "2i", 0.1791, 0.3498, 0.9132], ["H", "2i", 0.2464, 0.5119, 0.1027], ["H", "2i", 0.2711, 0.3684, 0.4364], ["H", "2i", 0.3257, 0.553, 0.4067], ["H", "2i", 0.3341, 0.0911, 0.9338], ["H", "2i", 0.4072, 0.0739, 0.1125], ["H", "2i", 0.4241, 0.3479, 0.243], ["H", "2i", 0.4653, 0.6086, 0.9005], ["Cu", "1a", 0, 0, 0], ["Co", "1g", 0, 0.5, 0.5], ["C", "2i", 0.1052, 0.8218, 0.438], ["C", "2i", 0.1513, 0.9859, 0.3965], ["C", "2i", 0.2055, 0.3698, 0.0396], ["C", "2i", 0.2562, 0.8647, 0.5983], ["C", "2i", 0.3433, 0.1262, 0.5328], ["C", "2i", 0.387, 0.3173, 0.1144], ["C", "2i", 0.4072, 0.053, 0.66], ["O", "2i", 0.0396, 0.3331, 0.6402], ["O", "2i", 0.0503, 0.0097, 0.2762], ["O", "2i", 0.2046, 0.4472, 0.3979], ["O", "2i", 0.2466, 0.7503, 0.6671], ["O", "2i", 0.43, 0.2841, 0.538], ["O", "2i", 0.4456, 0.8654, 0.2054]], "relaxed_in": "r²SCAN+rVV10", "starting_structure": "a measured one from the Crystallography Open Database"}, "ground_state": {"method": "r²SCAN+rVV10", "program": "dft", "energy_above_hull_meV_per_atom": 202, "magnetic_order": "ferrimagnetic", "kind_of_order_is_decided_in_this_method": false}, "notes_on_the_results": {"notes": ["Holes, whose edge lies at the zone-boundary point k = (0, 0.5, −0.5): 7.87 mₑ along [110], 100 at 12° from [1−10] and 270 at 3° from the normal to the ab plane, with a harmonic mean of 21.4. Their density-of-states mass, that of one band with both spins which would hold as many carriers as all their valleys do, is 11.4 mₑ. At the edge's own wavevector, the next band of its spin lies 0.06 eV lower. Among the states within 0.1 eV of the edge, that vertical distance falls to zero. The other spin's edge lies about 0.47 eV lower.", "HSE06 puts the valence top at zone-boundary point k = (0.5, 0, 0), so the holes' masses may differ from these.", "The gap of these bands, 1.21 eV, is well under HSE06's, 2.45, but HSE06 can overstate the gaps of such compounds, so either may be the nearer.", "The remaining notes are on the crystal's structure and ground state.", "The magnetic order is undecided, since the lowest states are too close to rank with confidence."]}, "run_times": {"this_property": ["r²SCAN+rVV10 single point with band energies, 6 runs (52 atoms, 96 k-points, spin-polarised): from 54 s (bands at 2 k-points) to 3.0 min (bands at 320 k-points) on 16 vCPUs (AMD EPYC), summing to 11 min.", "BoltzTraP2, band interpolation and Boltzmann transport (52 atoms, 11 bands, 436 irreducible k-points): 6 s on 4 vCPUs (Intel Xeon).", "Together these used 3.1 vCPU-hours."]}}